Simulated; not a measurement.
{"formula": "Ca2MgIr4Sn3", "space_group": "P-4m2", "property": "relaxed structure and formation energy", "method": {"name": "r²SCAN", "program": "our DFT code", "known_error": "On alloys and other crystals with few anions or none in our tests, it missed measured formation enthalpies by 0.05 eV per atom and volumes by 1.5% on average. Its competing phases and elements may have used any of our builds. Put on one zero, their energies agreed within 0.13 meV per atom in nine of ten, but about one magnetic run in fifty ended in another state."}, "notes": ["A learned potential took the relaxation's first steps, and DFT finished it. No distortion of lower symmetry was looked for, except any that an order of spins or orbitals brings, so the crystal may be unstable against one.", "The values with spin–orbit coupling rest on a further run, with no atom moved. All the others leave it out. In our tests on six compounds, our DFT code and VASP differed by 0.01 eV per atom on average in the coupling's effect on the formation energy.", "The hull is built from a list of measured and predicted phases of these elements, in the same method. Most of those were relaxed by a learned potential and then loosely by DFT, which in a few left the potential's cell as it was.", "In our tests the cohesive energies of 22 transition metals missed by 0.4 eV per atom on average, and a compound carries its elements' errors in proportion.", "The states at the Fermi level are averaged over about 0.1 eV.", "A label such as Ir1 counts that element's sites, in the structure's order.", "The formation energy is relative to fcc Ca, hcp Mg, fcc Ir and grey Sn.", "Our list of phases has no other structure of this formula, so none was compared.", "r²SCAN puts grey tin, the reference for Sn, about 0.1 eV per atom too far below white tin, the metal (against the real difference in Mehl et al., arXiv:2010.07168). So a metal's formation energy can be about 0.1 eV too high for each Sn atom, as our fit to measured intermetallics also finds, with a wide scatter. That changes its energy above the hull only where elemental Sn is a competing phase."], "structure": {"cell": {"a": 4.305, "c": 11.274}, "sites": [["Ca", "2g", 0, 0.5, 0.2523], ["Mg", "1a", 0, 0, 0], ["Ir", "1c", 0.5, 0.5, 0.5], ["Ir", "1d", 0, 0, 0.5], ["Ir", "2g", 0, 0.5, 0.8614], ["Sn", "1b", 0.5, 0.5, 0], ["Sn", "2g", 0, 0.5, 0.631]], "relaxed_in": "r²SCAN", "before_relaxation": {"source": "a calculated one from the Alexandria database", "space_group": "P-4m2", "cell": {"a": 4.328, "c": 11.403}, "sites": [["Ca", "2g", 0, 0.5, 0.2501], ["Mg", "1a", 0, 0, 0], ["Ir", "1c", 0.5, 0.5, 0.5], ["Ir", "1d", 0, 0, 0.5], ["Ir", "2g", 0, 0.5, 0.861], ["Sn", "1b", 0.5, 0.5, 0], ["Sn", "2g", 0, 0.5, 0.6317]]}}, "values": {"formation_energy_eV_per_atom": -0.505, "energy_above_hull_meV_per_atom": 52, "cohesive_energy_eV_per_atom": 4.92, "band_gap_eV": 0.0, "states_at_fermi_level_per_eV_per_atom": 0.41, "unenhanced_sommerfeld_coefficient_mJ_per_K2_per_mol_of_atoms": 0.96, "density_g_per_cm3": 9.77, "volume_Å3_per_atom": 20.89, "magnetic_order": "none", "formation_energy_with_spin_orbit_eV_per_atom": -0.481, "band_gap_with_spin_orbit_eV": 0.0, "states_at_fermi_level_with_spin_orbit_per_eV_per_atom": 0.43, "dimensions_of_bonding": 3, "is_polar": false, "nearest_neighbours_Å": {"Ir–Sn": 2.6, "Mg–Ir": 2.66, "Ca–Ir": 3.3}, "neighbours": {"Ca": "8 Ir (4 at 3.30 and 4 at 3.53 Å), 6 Sn (4 at 3.32 and 2 at 3.57 Å) and 2 Mg at 3.57 Å [1 more Sn at 4.27 Å]", "Mg": "4 Ir at 2.66 Å, 4 Sn at 3.04 Å and 4 Ca at 3.57 Å [distorted cuboctahedron]", "Ir1 and Ir2": "4 Sn at 2.61 Å, 4 Ir at 3.04 Å and 4 Ca at 3.53 Å", "Ir3": "3 Sn (1 at 2.60 and 2 at 2.66 Å), 2 Mg at 2.66 Å and 4 Ca at 3.30 Å", "Sn1": "4 Ir at 2.66 Å, 4 Mg at 3.04 Å and 4 Ca at 3.57 Å [distorted cuboctahedron]", "Sn2": "5 Ir (1 at 2.60 and 4 at 2.61 Å) and 4 Ca at 3.32 Å"}, "lowest_mixture_of_other_formulas": [{"formula": "CaIrSn2", "space_group": "Cmcm", "share_of_atoms": 0.467, "formation_energy_eV_per_atom": -0.629, "structure_is_from": "the Materials Project"}, {"formula": "Mg2Ir3Sn", "space_group": "P-3m1", "share_of_atoms": 0.3, "formation_energy_eV_per_atom": -0.427, "structure_is_by_analogy": true}, {"formula": "CaIr2", "space_group": "P6_3/mmc", "share_of_atoms": 0.15, "formation_energy_eV_per_atom": -0.545, "structure_is_by_analogy": true}, {"formula": "Ca2Ir2Sn", "space_group": "C2/c", "share_of_atoms": 0.083, "formation_energy_eV_per_atom": -0.651, "structure_is_by_analogy": true}], "energy_above_that_mixture_meV_per_atom": 52}, "notes_on_the_results": {"notes": ["No lower state came from starting with parallel spins."]}, "run_times": {"relaxation_and_ground_state": ["The learned potential PET-MAD, first guess at the structure, which DFT may not use (10 atoms): 17 s on 4 vCPUs (AMD EPYC).", "Our DFT code, r²SCAN single point, 5 runs (10 atoms): from 11 s (144 k-points, light settings) to 24 s (144 k-points, spin-polarised, light settings) on 4 vCPUs (AMD EPYC), summing to 94 s.", "Our DFT code, r²SCAN relaxation, 2 runs (10 atoms): 14 s (196 k-points, 6 steps) and 14 s (384 k-points, 5 steps) on 16 vCPUs (AMD EPYC).", "Our DFT code, r²SCAN single point with band energies (10 atoms, 256 k-points, bands at 121 k-points): 15 s on 16 vCPUs (AMD EPYC).", "Our DFT code, r²SCAN single point with density of states (10 atoms, 147 k-points, 1,176-point k-mesh for the density of states): 16 s on 16 vCPUs (AMD EPYC).", "Our DFT code, r²SCAN+SOC single point with density of states (10 atoms, 147 k-points, 1,176-point k-mesh for the density of states): 50 s on 16 vCPUs (AMD EPYC).", "Together these used 36 vCPU-minutes."]}}